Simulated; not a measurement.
{"formula": "SrTaF7", "space_group": "P2_1/m", "property": "point defect", "of": {"defect": "W on Ta's site"}, "method": {"name": "r²SCAN supercell at one k-point, searched from several starting structures in PBEsol, relaxed in VASP, given its energies by single points in our DFT code, corrected for its size, and set against HSE06's band edges", "program": "VASP 6.6.1 for the supercells' structures, with our DFT code for their energies, our DFT code for the band edges and the permittivity, and pydefect 0.10.1 for the correction", "known_error": "Twenty donors' levels were 0.15 eV from measured ones on average, but the seven deeper than 0.1 eV were 0.4 off and the worst 1.4; formation energies were 0.5 eV off for Schottky and Frenkel pairs, nearly all in halides, and a like calculation of neutral oxygen vacancies was 0.8 eV off. All those tests but the oxygen vacancies' had VASP's energies for the supercells, and not our DFT code's. The cells weren't relaxed again in our DFT code, which would usually change the energies only slightly. A capture's relaxation and emission peak are more sensitive to that."}, "notes": ["Charges from +1 to −1 were calculated, in a supercell of 72 atoms whose images lie 9.9 Å apart. There, at one mean-value k-point, away from Γ, VASP relaxed ten defect structures with PBEsol, and then, with r²SCAN, the best at each charge that the defect held. A relaxation stops, often at its first step in the second functional, once it is predicted to gain under 4 meV more in the first or 8 meV in the second, and that gain is counted. One that runs out of steps may have up to 50 meV left. The size correction (after Kumagai and Oba) uses a static permittivity of 7.7 to 8.6 by axis.", "Where W has a partly filled d or f shell, its levels are less sure, since r²SCAN misplaces such a shell.", "Each charge's spin was chosen in PBEsol, at a k-point that splits degenerate levels, so a higher one may be the true one. Only the nearest neighbours are listed, so longer bonds may be left out. HSE06 often makes so wide a gap too narrow, by a few tenths of an eV or, in the widest, by over 2 eV, so levels may lie further from one edge or both than is given, and one just inside the true gap may be missed. The edges' error also passes into the formation energies of charged states, and of those with a shallow or localised carrier.", "The remaining notes are on the crystal's structure and ground state.", "The gap of a halide in r²SCAN is typically 25 to 35% too narrow, by our tests."], "caution": "Some of these results are doubtful; see the notes after them.", "structure": {"cell": {"a": 4.875, "b": 7.218, "c": 6.718, "beta": 94.29}, "sites": [["Sr", "2e", 0.031, 0.25, 0.3169], ["Ta", "2e", 0.4644, 0.25, 0.7817], ["F", "2e", 0.1671, 0.25, 0.9542], ["F", "2e", 0.5837, 0.25, 0.5053], ["F", "2e", 0.649, 0.25, 0.0514], ["F", "4f", 0.1923, 0.0758, 0.6412], ["F", "4f", 0.3239, 0.5264, 0.2155]], "relaxed_in": "r²SCAN", "starting_structure": "a calculated one from the Materials Project"}, "values": {"host_band_gap_eV": 7.85, "stable_charges": [1, 0, -1], "transition_levels": [{"charges": "+1/0", "above_valence_band_eV": 4.86, "below_conduction_band_eV": 2.99}, {"charges": "0/-1", "above_valence_band_eV": 6.33, "below_conduction_band_eV": 1.52}], "formation_energy_with_fermi_level_at_valence_band_top_eV": {"+1": -5.02, "0": -0.16, "-1": 6.16}, "formation_energy_with_fermi_level_in_mid_gap_eV": -1.1, "growth_for_these_energies": {"favours_the_defect": "most", "chemical_potentials_from_elements_at_0_K_eV": {"W": 0.0, "Ta": -4.87}, "in_equilibrium_with": ["elemental W", "solid SrF₂ from the Materials Project", "solid WF₆ from the Materials Project"]}, "unpaired_electrons": {"+1": 0, "0": 1, "-1": 2}, "capture_of_a_carrier": {"charge_before": 0, "captures": "hole", "zero_phonon_line_eV": 4.86, "relaxation_energy_eV": 1.36, "mean_phonon_energy_meV": 67, "huang_rhys_factor": 20.3, "classical_barrier_to_nonradiative_capture_eV": 2.26, "emission_peak_if_radiative_eV": 3.5, "emission_width_at_300_K_eV": 0.76}}, "ground_state": {"method": "r²SCAN", "program": "our DFT code", "energy_above_hull_meV_per_atom": 0, "magnetic_order": "none"}, "notes_on_the_results": {"notes": ["Its formation energy is below zero at every Fermi level, so either the crystal takes up this defect in bulk, or a competing phase that would limit it isn't listed.", "Aligned by the mean electrostatic potential, HSE06's valence-band top lies 1.09 eV below r²SCAN's, and its conduction-band bottom 0.49 eV above r²SCAN's, whose gap is 6.26 eV with the supercell's settings. These values leave out spin–orbit coupling, which narrows the ground state's gap by 0.04 eV. Unless it is said below, a deep level stays put while those edges move, so its depth changes by that edge's shift.", "The formation energies and levels are from single points in our DFT code with r²SCAN, at the same k-point, on the structures that VASP relaxed: the perfect cell's and the defect's at charges of +1, 0 and −1. The elements' energies are our DFT code's too, as the chemical potentials are. The structures, the spins, the orbitals that decide which states count and the relaxation that follows a capture are VASP's. So are r²SCAN's own gap and band edges above, and the energy by which the perfect crystal traps a carrier, which therefore compares only roughly with the energies here.", "At a charge of +1, it has 7 F at 1.86 to 1.94 Å, where Ta had 7 F at 1.91 to 2.01 Å. At a charge of 0, with one unpaired electron and 89% of the atoms' spin on one W, it has 7 F at 1.92 to 1.99 Å, where Ta had 7 F at 1.91 to 2.01 Å. At a charge of −1, with two unpaired electrons and 90% of the atoms' spin on one W, it has 7 F at 2.00 to 2.05 Å, where Ta had 7 F at 1.91 to 2.01 Å.", "At a charge of 0 the defect can capture a hole from the valence-band top, which frees 4.86 eV. The atoms then move, by 2.9 amu^½ Å in mass-weighted distance, and give 1.36 eV to phonons, so the emission peaks at 3.50 eV. Of that relaxation, 0.61 eV is the correction for the cell's size, mostly for the ions' polarisation beyond it. The motion and its forces are only those within the cell. By the forces that set off that motion, the phonons' mean energy is 67 meV, and so the Huang–Rhys factor is 20. That makes the band 0.71 eV wide at half its height in the cold, and 0.76 eV at 300 K. The two states' parabolas cross 2.3 eV up, which is the classical barrier to capture without light. Any error in HSE06's gap passes into these energies. Stiff modes rule the phonons' mean energy, so the Huang–Rhys factor is a lower bound. The hole is taken from its band's edge, though by this method it first traps itself in this crystal, by 1.61 eV, which would lower the zero-phonon line by as much. In our tests in GaN, this method's emission peaks were 0.15 to 0.9 eV too low.", "F₂ is taken as no richer than at 1000 K and 1 bar, and all else is at 0 K. With the Fermi level less than 5.02 eV above the valence-band top, or less than 1.68 eV below the conduction-band bottom, its energy is below zero, so it would form until it had pushed the Fermi level back."]}, "run_times": {"this_property": ["Our DFT code, r²SCAN single point, 5 runs: from 8 s (18 atoms, 40 k-points) to 78 s (72 atoms, 1 k-point, charged cell) on 4 vCPUs, summing to 3.8 min.", "Our DFT code, HSE06 single point with band energies (18 atoms, 24 k-points, bands at 2 k-points): 48 s on 16 vCPUs (AMD EPYC).", "Our DFT code, r²SCAN single point with band energies (18 atoms, 72 k-points, bands at 4 k-points): 11 s on 4 vCPUs (AMD EPYC).", "Our DFT code, r²SCAN DFPT Γ-point phonons, permittivity and Born charges with their ground state (18 atoms, 40 k-points, further k-points of its own for the field's response): 30 s on 16 vCPUs (AMD EPYC).", "pydefect, finite-size charge corrections, 11 runs: 2 to 3 s each on 4 vCPUs, summing to 24 s.", "Its runs, timed or not, include those on the perfect crystal, and any on an element, but not those behind its hull of competing phases."]}}